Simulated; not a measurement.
{"formula": "La2S3", "space_group": "I-42d", "property": "electric field gradients and quadrupole couplings", "method": {"name": "r²SCAN+rVV10", "program": "dft", "known_error": "In our tests on 74 crystals, 83 quadrupole couplings of various elements lay typically 10% from the measured ones, and within 25% four times in five, though small ones can be far off."}, "notes": ["The gradients are for atoms at rest. Vzz is the tensor's principal value of largest size. A coupling is the size of eQVzz/h, for the isotope's tabulated quadrupole moment Q (Stone, IAEA, INDC(NDS)-0833, 2021). A site's number counts its element's sites in the structure's order.", "The remaining notes are on the crystal's structure and ground state.", "The gap in r²SCAN+rVV10 is typically 20 to 30% too narrow, by our tests."], "caution": "Some of these results are doubtful; see the notes after them.", "structure": {"cell": {"a": 8.738, "c": 26.106}, "sites": [["La", "8c", 0, 0, 0.1649], ["La", "8d", 0.3798, 0.25, 0.125], ["La", "16e", 0.1401, 0.241, 0.2887], ["S", "16e", 0.0712, 0.1762, 0.0668], ["S", "16e", 0.0727, 0.182, 0.3947], ["S", "16e", 0.0802, 0.1687, 0.7336]], "relaxed_in": "r²SCAN+rVV10", "starting_structure": "a calculated one from the Alexandria database"}, "values": {"sites": {"La1": {"Vzz_1e21_V_per_m2": 4.1, "asymmetry": 0.65, "Vzz_axis": "along c", "isotope": "139La", "quadrupole_coupling_size_MHz": 20.4, "highest_NQR_line_MHz": 4.18}, "La2": {"Vzz_1e21_V_per_m2": 7.21, "asymmetry": 0.62, "Vzz_axis": "at right angles to c", "isotope": "139La", "quadrupole_coupling_size_MHz": 35.9, "highest_NQR_line_MHz": 7.38}, "La3": {"Vzz_1e21_V_per_m2": 7.16, "asymmetry": 0.84, "Vzz_axis": "at 59° to its shortest bond (to S)", "isotope": "139La", "quadrupole_coupling_size_MHz": 35.7, "highest_NQR_line_MHz": 7.07}, "S1": {"Vzz_1e21_V_per_m2": -0.8, "asymmetry": 0.81, "isotope": "33S", "quadrupole_coupling_size_MHz": 1.35, "highest_NQR_line_MHz": 0.743}, "S2": {"Vzz_1e21_V_per_m2": -2.48, "asymmetry": 0.26, "isotope": "33S", "quadrupole_coupling_size_MHz": 4.17, "highest_NQR_line_MHz": 2.11}, "S3": {"Vzz_1e21_V_per_m2": 2.4, "asymmetry": 0.78, "isotope": "33S", "quadrupole_coupling_size_MHz": 4.02, "highest_NQR_line_MHz": 2.21}}}, "ground_state": {"method": "r²SCAN+rVV10", "program": "dft", "energy_above_hull_meV_per_atom": 18, "magnetic_order": "none"}, "notes_on_the_results": {"notes": ["Where the asymmetry is near 1, Vzz's sign and axis say little.", "The remaining notes are on the crystal's structure and ground state.", "The crystal lies 18 meV per atom above another structure of this formula, a measured one (COD 1527122) in space group Pnma."]}, "run_times": {"this_property": ["r²SCAN+rVV10 single point with electric field gradients (40 atoms, 36 k-points): 65 s on 16 vCPUs (Intel Xeon)."]}}